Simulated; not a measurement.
{"formula": "BaFe2CmO5", "space_group": "P4/mmm", "property": "Bader charges", "method": {"name": "r²SCAN+U (U = 2.5 eV on Fe), with Bader's analysis of the density", "program": "our DFT code", "known_error": "In our tests on over 100 crystals, our DFT code's and VASP's mean charges of an element differed by 0.01 e in the median, and by about 0.3 e at most, in perchlorates, where our DFT code's match a calculation with all the electrons."}, "notes": ["A Bader charge is not an oxidation state: in a salt it's usually smaller, and in an alloy it also counts how the atoms share the space.", "Our own script averages the atoms' charges, and gives any maximum of the density on a bond between two like atoms of a non-metal or metalloid to those atoms.", "The values leave out spin–orbit coupling.", "The remaining notes are on the crystal's structure and ground state.", "Nearly all the compounds of Cm from which the hull is built are copies of like elements' compounds, so a missing competing phase is likelier than usual.", "In our tests on oxides, the gap in r²SCAN with a U missed measured ones by 0.5 eV on average, and was about as often too wide as too narrow.", "r²SCAN+U can choose the wrong magnetic order, or give one to a crystal that really has none."], "caution": "The crystal's structure or ground state is in some doubt; see the notes after the results.", "values": {"mean_charges_e": {"Ba": 1.57, "Fe": 1.59, "Cm": 2.08, "O": -1.37}, "mean_basin_volumes_Å3": {"Ba": 21.8, "Fe": 9.4, "Cm": 16.1, "O": 12.4}}, "structure": {"cell": {"a": 3.969, "c": 7.553}, "sites": [["Ba", "1a", 0, 0, 0], ["Fe", "2h", 0.5, 0.5, 0.2664], ["Cm", "1b", 0, 0, 0.5], ["O", "1c", 0.5, 0.5, 0], ["O", "4i", 0, 0.5, 0.303]], "relaxed_in": "r²SCAN+U (U = 2.5 eV on Fe)", "starting_structure": "a calculated one, made by putting other elements into a structure from the Materials Project or the Crystallography Open Database, with its cell estimated from like compounds, by learned potentials and a fit to DFT's volumes"}, "ground_state": {"method": "r²SCAN+U", "program": "our DFT code", "energy_above_hull_meV_per_atom": 17, "magnetic_order": "antiferromagnetic"}, "notes_on_the_results": {"notes": ["The remaining notes are on the crystal's structure and ground state.", "The crystal lies 17 meV per atom above another structure of this formula, one built by analogy with a form of BaNdFe₂O₅, in space group Pmma.", "The lowest calculated mixture of competing phases rests on the fitted energy of Fe, with which that metal's compounds are usually off by 0.1 eV for each of its atoms, and seldom by over 0.3. Alloys and other metal-rich compounds of Fe are left out in r²SCAN+U, and one of them might lower the mixture."]}, "run_times": {"this_property": ["Our DFT code, r²SCAN+U single point with Bader charges (18 atoms, 200 k-points, spin-polarised): 46 s on 16 vCPUs (Intel Xeon)."]}}